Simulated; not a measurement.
{"formula": "RbHg2InTe4", "space_group": "I222", "property": "effective masses", "method": {"name": "r²SCAN+rVV10 without spin–orbit coupling or phonons, as the bare bands' conductivity masses, averaged over each edge's carriers at 300 K", "program": "The DFT code and BoltzTraP2 26.3.1", "known_error": "In our tests against HSE06 with spin–orbit coupling, r²SCAN's mean masses were 8% off for the electrons of 12 semiconductors and 13% off for the holes of nine, which were mostly too light."}, "notes": ["A carrier's mass is the harmonic mean over directions.", "The distance to the next band is the least at one k-point, among the states within 0.1 eV of the edge.", "Spin–orbit coupling on its heavy atoms can change the masses markedly.", "Coordinates of k are in the reciprocal axes of the conventional cell.", "The remaining notes are on the crystal's structure and ground state.", "The gap in r²SCAN+rVV10 is typically 20 to 30% too narrow, by our tests.", "With spin–orbit coupling a gap in r²SCAN+rVV10 is usually too narrow, so it needn't be nearer the real one than the gap without."], "values": {"electron_mass_mₑ": 0.26, "electron_masses_by_direction_mₑ": {"along a": 0.16, "along b": 0.31, "along c": 0.51}, "electron_density_of_states_mass_mₑ": 0.28, "effective_density_of_conduction_states_at_300_K_per_cm3": 3.8e+18, "conduction_bottom_at": "Γ", "distance_to_the_next_conduction_band_eV": 1.63, "hole_mass_mₑ": 1.8, "hole_masses_by_direction_mₑ": {"along b": 1.6, "along c": 1.7, "along a": 2.1}, "hole_density_of_states_mass_mₑ": 2.0, "effective_density_of_valence_states_at_300_K_per_cm3": 7e+19, "valence_top_at": "zone-boundary point k = (0, 0, 1)", "distance_to_the_next_valence_band_eV": 0.04}, "structure": {"cell": {"a": 7.387, "b": 8.842, "c": 9.214}, "sites": [["Rb", "2a", 0, 0, 0], ["Hg", "4j", 0, 0.5, 0.1746], ["In", "2c", 0, 0, 0.5], ["Te", "8k", 0.2191, 0.1884, 0.3287]], "relaxed_in": "r²SCAN+rVV10", "starting_structure": "a calculated one from the Alexandria database"}, "ground_state": {"method": "r²SCAN+rVV10", "program": "dft", "energy_above_hull_meV_per_atom": 24, "magnetic_order": "none"}, "run_times": {"this_property": ["r²SCAN+rVV10 single point with band energies (8 atoms, 3×3×3 k-mesh, bands at 38 k-points): 29 s on 4 vCPUs (Intel Xeon).", "r²SCAN+rVV10 single point with band energies, 5 runs (8 atoms, 3×3×3 k-mesh): from 24 s (bands at 145 k-points) to 41 s (bands at 320 k-points) on 16 vCPUs (Intel Xeon), summing to 2.6 min.", "BoltzTraP2, band interpolation and Boltzmann transport (8 atoms, 4 bands, 651 irreducible k-points): 15 s on 4 vCPUs (AMD EPYC).", "Together these used 44 vCPU-minutes."]}}